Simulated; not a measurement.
{"formula": "NaCaPuF6", "space_group": "P3", "property": "orbital make-up of the electronic states", "method": {"name": "r²SCAN+U (U = 1 eV on Pu), with Löwdin's projections of the states", "program": "dft", "known_error": "We haven't tested it with a U on an f shell, and without a U another choice of orbitals often changes a share by 10 to 60% of itself, and typically moves a centre by 0.1 eV, or by 0.3 for an early metal's d and 0.7 for a metal's p."}, "notes": ["The DFT code projects the states on free atoms' orbitals, made orthogonal by Löwdin's method, and our own script averages over energy, so counts and shares are approximate.", "A shell's centre is the mean energy of the middle 80% of its filled states, over all its element's atoms, and its marks are the means around their 10% and 90% points. Its count includes its share of the bonds, so a formally empty shell has one too.", "What a shell has below the lowest energy that is counted, as in the 2s bands of N, O and F, is left out, so its count can be short.", "Energies are from the valence-band top, and states are counted down to −12 eV. A shell may have gaps between its marks, so its centre is a mean and needn't be a level. Weight in a distant band can pull a mark far out, and the centre too.", "The U lowers the filled states of the shell that it acts on and raises the empty ones, so these figures depend on its size.", "In reality the 5f states of Pu are much changed by spin–orbit coupling and by correlation, which are left out, so their figures are only a rough guide.", "The shares of the highest filled and the lowest empty state are means over any states that are degenerate with them. Those within 0.3 eV can differ, since a flatter band nearby can outweigh that state.", "The rest of the states lies in shells that aren't named, such as most elements' outer s, or in no orbital, as between the atoms. Most metals' empty p shells aren't projected on, so their neighbours' counts and shares take in part of that weight.", "The empty d shell of Ca is projected on for the shares, and not for the counts.", "The d shells of Ca and Pu are wide enough to take in part of the neighbours' states, so their weight in the filled states can be too high.", "The remaining notes are on the crystal's structure and ground state.", "With spin–orbit coupling a gap in r²SCAN+U is usually too narrow, so it needn't be nearer the real one than the gap without.", "r²SCAN+U can choose the wrong magnetic order, or give one to a crystal that really has none."], "caution": "The crystal's structure or ground state is in some doubt; see the notes after the results.", "structure": {"cell": {"a": 6.034, "c": 3.708}, "sites": [["Na", "1a", 0, 0, 0], ["Ca", "1b", "1/3", "2/3", 0.2383], ["Pu", "1c", "2/3", "1/3", 0.7226], ["F", "3d", 0.0839, 0.6986, 0.734], ["F", "3d", 0.3902, 0.0826, 0.225]], "relaxed_in": "r²SCAN+U (U = 1 eV on Pu)", "starting_structure": "a calculated one, made by putting other elements into a structure from the Materials Project or the Crystallography Open Database and relaxing it with the learned potential PET-OMat"}, "values": {"filled_shells": {"Pu 6d": {"electrons_per_atom": 0.9, "centre_eV": -6.31, "lower_mark_eV": -6.9, "upper_mark_eV": -5.0}, "Pu 5f": {"electrons_per_atom": 5.1, "centre_eV": -0.69, "lower_mark_eV": -2.9, "upper_mark_eV": 0.0}, "F 2p": {"electrons_per_atom": 5.6, "centre_eV": -5.4, "lower_mark_eV": -6.6, "upper_mark_eV": -4.5}}, "shares_within_0.3_eV_of_the_valence_band_top_percent": {"Pu 5f": 94, "F 2p": 4, "Pu 6d": 1, "the rest": 1}, "shares_within_0.3_eV_of_the_conduction_band_bottom_percent": {"Pu 5f": 94, "F 2p": 3, "Pu 6d": 2, "the rest": 1}, "shares_of_the_highest_filled_state_percent": {"Pu 5f": 93, "F 2p": 5, "Pu 6d": 1, "the rest": 1}, "shares_of_the_lowest_empty_state_percent": {"Pu 5f": 95, "F 2p": 2, "Pu 6d": 2, "the rest": 1}}, "ground_state": {"method": "r²SCAN+U", "program": "dft", "energy_above_hull_meV_per_atom": 5, "magnetic_order": "antiferromagnetic"}, "notes_on_the_results": {"notes": ["The remaining notes are on the crystal's structure and ground state.", "The ground state's moments on plutonium are the spins alone, without the orbital moments that spin–orbit coupling brings. The real moments on plutonium, and their order, may be quite different, or they may vanish.", "An order of the f orbitals strains the crystal by up to 0.3% and shifts atoms by up to 0.02 Å, which is averaged out in the structure that is given.", "The electrons with a U may settle in several states, and this is the lowest that a search found in this cell."]}, "run_times": {"this_property": ["r²SCAN+U single point with density of states, 2 runs (18 atoms, 80 k-points, 891-point k-mesh for the density of states, spin-polarised): 88 s to 1.8 min each on 16 vCPUs (AMD EPYC).", "Of these, the runs added for the analysis of the shells (methods run: r²SCAN+U) used 23 vCPU-minutes.", "Of these, the runs added for the analysis of the band edges (methods run: r²SCAN+U) used 29 vCPU-minutes.", "A calculation may also rest on runs that weren't added for it."]}}